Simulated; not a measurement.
{"formula": "SrTiO3", "space_group": "Imma", "property": "relaxed structure and formation energy", "method": {"name": "r²SCAN", "program": "dft", "known_error": "On oxides and halides in our tests, it missed measured formation enthalpies by 0.07 eV per atom and volumes by 1% on average. Its competing phases and elements may have used any of our builds. Put on one zero, their energies agreed within 0.13 meV per atom in nine of ten, but about one magnetic run in fifty ended in another state."}, "notes": ["A learned potential took the relaxation's first steps, and DFT finished it. No distortion of lower symmetry was looked for, except any that an order of spins or orbitals brings, so the crystal may be unstable against one.", "The hull is built from a list of measured and predicted phases of these elements, in the same method. Most of those were relaxed by a learned potential and then loosely by DFT, which in a few left the potential's cell as it was.", "In our tests the cohesive energies of 22 transition metals missed by 0.4 eV per atom on average, and a compound carries its elements' errors in proportion.", "A label such as O1 counts that element's sites, in the structure's order.", "The formation energy is relative to fcc Sr (ferromagnetic in r²SCAN, unlike the real metal; the moments lower that metal by about 8 meV per Sr atom), ω-Ti (lower in r²SCAN than its usual form) and O₂ molecules.", "The gap in r²SCAN is typically 20 to 30% too narrow, by our tests."], "values": {"formation_energy_eV_per_atom": -3.454, "energy_above_hull_meV_per_atom": 0, "cohesive_energy_eV_per_atom": 6.45, "band_gap_eV": 2.31, "gap_is_direct": true, "least_direct_gap_eV": 2.31, "density_g_per_cm3": 5.11, "volume_Å3_per_atom": 11.92, "magnetic_order": "none", "dimensions_of_bonding": 3, "is_polar": false, "nearest_neighbours_Å": {"Ti–O": 1.96, "Sr–O": 2.64}, "neighbours": {"Sr": "12 O at 2.64 to 2.89 Å [SrO₁₂ cuboctahedron]", "Ti": "6 O at 1.96 Å [TiO₆ octahedron]", "O1": "2 Ti at 1.96 Å (173° apart) and 4 Sr (1 at 2.64, 2 at 2.76 and 1 at 2.89 Å)", "O2": "2 Ti at 1.96 Å (175° apart) and 4 Sr (2 at 2.70 and 2 at 2.83 Å)"}, "shortest_distances_of_other_pairs_Å": {"Sr–Ti": 3.38, "Sr–Sr": 3.9, "Ti–Ti": 3.9}, "lowest_mixture_of_other_formulas": [{"formula": "Sr4Ti3O10", "space_group": "I4/mmm", "share_of_atoms": 0.68, "formation_energy_eV_per_atom": -3.413, "structure_is_from": "the Materials Project"}, {"formula": "SrTi2O5", "space_group": "C2", "share_of_atoms": 0.32, "formation_energy_eV_per_atom": -3.394, "structure_is_by_analogy": true}], "energy_above_that_mixture_meV_per_atom": -47}, "measured": ["Measured at an unlisted temperature, in space group Pm-3m: a = 3.905 Å (Longo et al., Physical Chemistry Chemical Physics, 2010; COD 7212245). The relaxed volume is 0.1% larger. The relaxed crystal is less symmetric than the measured one: its cell's shape differs by strains of up to 0.1%, and its atoms are displaced by up to 0.13 Å. The measured crystal has half as many atoms in its primitive cell.", "The measured enthalpy of formation is −3.463 eV per atom, at room temperature, for the crystal whose published structure has space group Pm-3m (quoted by Friedrich et al., arXiv:1811.08952, 2018).", "The measured band gap is 3.25 eV, at an unstated temperature, for the crystal whose published structure has space group Pm-3m (quoted by Ricca and Aschauer, arXiv:2202.01073, 2022).", "The measured least direct gap is 3.77 eV, at 300 K, by spectroscopic ellipsometry, on a single crystal, for the crystal whose published structure has space group Pm-3m (Rössle et al., arXiv:1309.1245, 2013).", "The measured zero-point shift of the gap is −336 meV, from extrapolating the gap's dependence on temperature, for the crystal whose published structure has space group Pm-3m (quoted by Miglio et al., arXiv:2011.12765, 2020).", "The measured positron lifetime in the perfect crystal is 149 ps, corrected for trapping at vacancies by a simple model, at room temperature, by positron annihilation lifetime spectroscopy, on a Nb-doped single crystal, for the crystal whose published structure has space group Pm-3m (Mackie et al., arXiv:0810.4264, 2008).", "The measured positron lifetime in a vacancy of Ti is about 181 ps, for a Ti vacancy, by the paper's assignment, by positron annihilation lifetime spectroscopy, on a single crystal, for the crystal whose published structure has space group Pm-3m (quoted by Keeble et al., arXiv:0906.5558, 2009).", "The measured bulk modulus is 177 GPa, by resonant ultrasound spectroscopy, on a single crystal, for the crystal whose published structure has space group Pm-3m (Theuss et al., arXiv:2303.03473, 2023).", "The measured isotropic shear modulus is 112.8 GPa, at room temperature, by pulse-echo ultrasonics, on a polycrystal, for the crystal whose published structure has space group Pm-3m (Carpenter et al., American Mineralogist, 2007).", "The measured isotropic Young's modulus is 285 GPa, at room temperature, for the crystal whose published structure has space group Pm-3m (quoted by Cordero et al., arXiv:2212.11564, 2022).", "The measured melting point is 2352 K, by differential thermal analysis, for the crystal whose published structure has space group Pm-3m (Guguschev et al., arXiv:1310.2117, 2013).", "The measured standard entropy is 21.83 J/(K·mol of atoms), from galvanic measurements, for the crystal whose published structure has space group Pm-3m (quoted by Guguschev et al., arXiv:1310.2117, 2013).", "The measured linear thermal expansion is 9.9 × 10⁻⁶/K, on heating from room temperature, by x-ray diffraction, on a single-crystal substrate, for the crystal whose published structure has space group Pm-3m (Sri Gyan et al., arXiv:2211.02033, 2022).", "The measured thermal conductivity of the lattice is 11 W/(m K), at 300 K, by a one-heater, two-thermometer technique, on a single crystal, for the crystal whose published structure has space group Pm-3m (Martelli et al., arXiv:1802.05868, 2018).", "The measured highest infrared-active phonon that isn't an LO mode is 546 cm⁻¹, at room temperature, by infrared reflectivity, on a bulk crystal, for the crystal whose published structure has space group Pm-3m (Xu et al., Nature Communications, 2024).", "The measured static permittivity is 316.3, at room temperature, by microwave cavity resonance, on a single crystal, for the crystal whose published structure has space group Pm-3m (Zhao et al., arXiv:2008.07088, 2020).", "The measured electronic permittivity is 5.1, for light of 0.9 eV, at 300 K, by ellipsometry, on a single crystal, for the crystal whose published structure has space group Pm-3m (Rössle et al., arXiv:1309.1245, 2013).", "The measured refractive index is 2.264, for light of 2,000 nm, by minimum deviation in a prism, on a single crystal, for the crystal whose published structure has space group Pm-3m (Bond, Journal of Applied Physics, 1965).", "The measured electron mobility is about 7 cm²/(V s), at 300 K, by the Hall effect, on La-doped films, for the crystal whose published structure has space group Pm-3m (Cain et al., Applied Physics Letters, 2013).", "The measured isotropic chemical shift of its O atoms is 465 ppm, relative to liquid water, by NMR, on a powder, for the crystal whose published structure has space group Pm-3m (quoted by Pechkis et al., arXiv:0908.1779, 2009).", "The measured isotropic chemical shift of its Sr atoms is 63.4 ppm, relative to aqueous SrCl₂, by strontium-87 NMR, for the crystal whose published structure has space group Pm-3m (Faucher, thesis, 2016).", "The measured isotropic chemical shift of its Ti atoms is −843 ppm, relative to liquid TiCl₄, by NMR, for the crystal whose published structure has space group Pm-3m (quoted by Li et al., arXiv:2307.15312, 2023).", "The measured heat of fusion is 25 ± 5 kJ per mole of atoms, at 2,352 K, by differential thermal analysis, on a single crystal, for the crystal whose published structure has space group Pm-3m (Guguschev et al., arXiv:1310.2117, 2013).", "The measured binding energy of the core level of its Sr atoms is 130.54 eV, for the 3d5/2 line, counted from the valence band's top, by x-ray photoemission, on a Nb-doped single crystal, for the crystal whose published structure has space group Pm-3m (Chambers et al., arXiv:1006.1378, 2010).", "The measured binding energy of the core level of its Ti atoms is 455.95 eV, for the 2p3/2 line, counted from the valence band's top, by x-ray photoemission, on a Nb-doped single crystal, for the crystal whose published structure has space group Pm-3m (Chambers et al., arXiv:1006.1378, 2010).", "The measured activation energy for migration of its O atoms is 0.6 eV, for the hopping of isolated oxygen vacancies, from anelastic relaxation spectra, for the crystal whose published structure has space group Pm-3m (quoted by Cordero et al., arXiv:2410.08767, 2024).", "A measured enthalpy of formation is usually for about 298 K, and from the elements in their standard states. It includes zero-point motion and the heat that the compound and its elements take up from 0 K, which a calculated formation energy leaves out.", "A measured gap includes the effects of vibrations and of spin–orbit coupling, which usually narrow it, and an optical one is lower again by the exciton's binding. Where the gap is indirect, a value that isn't said to be direct or indirect may be the lowest direct gap.", "Measured on SrTiO3 (perovskite): band gap 3.2 eV (n-type anode, band-gap light photon energy).", "Measured on SrTiO3 (perovskite): band gap 3.2 eV (indirect, approximate).", "Measured on SrTiO3 (cubic perovskite, Pm-3m): band gap 3.2 eV.", "Measured on SrTiO3 (Pm-3m): density 5110 kg/m³ (298 K).", "Measured on SrTiO3 (Pm-3m): density 5110 kg/m³, or 5.11 g/cm³ (298 K).", "Measured on SrTiO3 (Pm-3m): density 5.13 g/cm³ (synthetic).", "Measured on SrTiO3 (perovskite, Pm-3m): formation enthalpy -1653 kJ/mol (galvanic cell measurements).", "Measured on SrTiO3 (Pm-3m): formation enthalpy -1671 kJ/mol, or -3.463 eV/atom (298 K, Kubaschewski's thermochemical tables).", "Measured on SrTiO3 (perovskite, Pm-3m): formation enthalpy -397 kcal/mol, or -3.44 eV/atom (298 K).", "Measured on SrTiO3 (cubic perovskite): smallest direct gap 3.75 eV (298 K, Gamma-Gamma).", "Measured on SrTiO3 (cubic perovskite): smallest direct gap 3.75 eV (Γ-Γ).", "Measured on SrTiO3 (cubic perovskite, Pm-3m): smallest direct gap 3.77 eV (single crystal, 300 K, spectroscopic ellipsometry).", "Measured on SrTiO3 (Pm-3m): volume 11.91 Å³/atom (diffraction)."], "structure": {"cell": {"a": 5.522, "b": 7.805, "c": 5.53}, "sites": [["Sr", "4e", 0, 0.25, 0.5003], ["Ti", "4a", 0, 0, 0], ["O", "4e", 0, 0.25, 0.0228], ["O", "8g", 0.25, 0.5115, 0.25]], "relaxed_in": "r²SCAN", "before_relaxation": {"source": "a calculated one from the Open Quantum Materials Database", "space_group": "Pnma", "cell": {"a": 5.533, "b": 7.828, "c": 5.548}, "sites": [["Sr", "4c", 0.0061, 0.25, 0.499], ["Ti", "4a", 0, 0, 0], ["O", "4c", 0.4983, 0.25, 0.5293], ["O", "8d", 0.2375, 0.515, 0.7373]]}}, "notes_on_the_results": {"notes": ["The crystal's relaxation began in space group Pnma with 20 atoms in the primitive cell, and ended within 0.03 Å of the higher symmetry of space group Imma.", "Through its 12 O, Sr shares faces with 6 Sr and 8 Ti, and corners with 12 Sr. Through its 6 O, Ti shares faces with 8 Sr, and corners with 6 Ti (Ti–O–Ti 173 to 175°).", "Another structure of this formula, one from the Materials Project in space group I4/mcm, is level with the crystal, and has nearly the same volume.", "No moments survive from a start with parallel spins.", "The band gap is direct, at Γ."]}, "run_times": {"relaxation_and_ground_state": ["The learned potential PET-MAD, first guess at the structure, which DFT may not use (20 atoms): 10 s on 4 vCPUs (AMD EPYC).", "r²SCAN single point, 2 runs (spin-polarised): 6 s (10 atoms, 4×4×4 k-mesh) and 10 s (20 atoms, 36 k-points) on 4 vCPUs (AMD EPYC).", "r²SCAN relaxation, 2 runs: 8 s (10 atoms, 4×4×4 k-mesh, 5 steps) and 19 s (20 atoms, 36 k-points, 7 steps) on 4 vCPUs (AMD EPYC).", "r²SCAN relaxation, 2 runs (2 steps): 5 s (10 atoms, 300 k-points) and 7 s (20 atoms, 150 k-points) on 16 vCPUs (AMD EPYC).", "r²SCAN single point with band energies, 4 runs (10 atoms, 4×4×4 k-mesh): from 5 s (bands at 23 k-points) to 9 s (bands at 95 k-points) on 4 vCPUs (AMD EPYC), summing to 25 s.", "Together these used 8.4 vCPU-minutes."]}}